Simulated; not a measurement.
{"formula": "Sr2MgNi3Ge4", "space_group": "P-4m2", "property": "electric field gradients and quadrupole couplings", "method": {"name": "r²SCAN", "program": "our DFT code", "known_error": "In our tests on 74 crystals, 83 quadrupole couplings of various elements lay typically 10% from the measured ones, and within 25% four times in five, though small ones can be far off."}, "notes": ["The gradients are for atoms at rest. Vzz is the tensor's principal value of largest size. A coupling is the size of eQVzz/h, for the isotope's tabulated quadrupole moment Q (Stone, IAEA, INDC(NDS)-0833, 2021). A site's number counts its element's sites in the structure's order."], "caution": "Some of these results are doubtful; see the notes after them.", "structure": {"cell": {"a": 4.248, "c": 10.208}, "sites": [["Sr", "2g", 0, 0.5, 0.2587], ["Mg", "1a", 0, 0, 0], ["Ni", "1b", 0.5, 0.5, 0], ["Ni", "2g", 0, 0.5, 0.6131], ["Ge", "1c", 0.5, 0.5, 0.5], ["Ge", "1d", 0, 0, 0.5], ["Ge", "2g", 0, 0.5, 0.8524]], "relaxed_in": "r²SCAN", "starting_structure": "a calculated one from the Alexandria database"}, "values": {"sites": {"Sr": {"Vzz_1e21_V_per_m2": 2.87, "asymmetry": 0.31, "isotope": "87Sr", "quadrupole_coupling_size_MHz": 21.2, "highest_NQR_line_MHz": 3.5}, "Mg": {"Vzz_1e21_V_per_m2": -0.08, "asymmetry": 0.0, "Vzz_axis": "along c", "isotope": "25Mg", "quadrupole_coupling_size_MHz": 0.365, "highest_NQR_line_MHz": 0.109}, "Ni1": {"Vzz_1e21_V_per_m2": 0.76, "asymmetry": 0.0, "isotope": "61Ni", "quadrupole_coupling_size_MHz": 2.97, "highest_NQR_line_MHz": 1.48}, "Ni2": {"Vzz_1e21_V_per_m2": -2.4, "asymmetry": 0.08, "isotope": "61Ni", "quadrupole_coupling_size_MHz": 9.41, "highest_NQR_line_MHz": 4.71}, "Ge1": {"Vzz_1e21_V_per_m2": -7.76, "asymmetry": 0.0, "isotope": "73Ge", "quadrupole_coupling_size_MHz": 36.8, "highest_NQR_line_MHz": 6.13}, "Ge2": {"Vzz_1e21_V_per_m2": -8.07, "asymmetry": 0.0, "isotope": "73Ge", "quadrupole_coupling_size_MHz": 38.2, "highest_NQR_line_MHz": 6.37}, "Ge3": {"Vzz_1e21_V_per_m2": -4.36, "asymmetry": 0.05, "isotope": "73Ge", "quadrupole_coupling_size_MHz": 20.7, "highest_NQR_line_MHz": 3.44}}}, "ground_state": {"method": "r²SCAN", "program": "our DFT code", "energy_above_hull_meV_per_atom": 75, "magnetic_order": "none"}, "notes_on_the_results": {"notes": ["At Mg, a coarser mesh of k-points changes the gradient by 16%.", "The gradient at Ni1 and Ni2 is less sure than the known error says. In our repeats of gradients over 0.3 × 10²¹ V/m² that passed our other checks, our DFT code's and VASP's sizes differed by over a quarter at 17 of 48 sites of Ni and 12 of 44 of Ir, against 4% of all others.", "At Sr, Ni1, Ni2, Ge1, Ge2 and Ge3, a coarser mesh of k-points may change the gradient by up to a quarter, or by 0.04 × 10²¹ V/m² where it is small."]}, "run_times": {"this_property": ["Our DFT code, r²SCAN single point with electric field gradients (10 atoms, 2,250 k-points): 34 s on 16 vCPUs (AMD EPYC).", "Our DFT code, r²SCAN single point with electric field gradients (10 atoms, 968 k-points): 57 s on 4 vCPUs (AMD EPYC).", "Together these used 13 vCPU-minutes."]}}